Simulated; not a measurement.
{"material": "amorphous Si₆₇C₃₃ at 2.352 g/cm³", "family": "covalent amorphous films", "design": {"base": "Si", "second": "C", "second_percent": 33, "third": null, "third_percent": 0, "fourth": null, "fourth_percent": 0, "packing": 95}, "nominal_atomic_percent": {"C": 33.0, "Si": 67.0}, "method": "One cell of this glass, which learned potentials quenched from the melt and DFT then relaxed. One cell's values scatter about the glass's. Springs hindered gas molecules from forming while it was hot, and where there is Si they also hinder any O from bonding to C or H. The density is an input. So fast a quench leaves far more dangling bonds than a real film has, and the composition may really crystallise or unmix. VASP then calculated the cells in r²SCAN+rVV10 at one k-point, without spin. A cell counts as relaxed if no force is over 0.15 eV/Å. A learned potential proposes how the ions follow a strain or a field, and directions in which it slides are pinned. That can leave one cell's modulus a fifth too high. The moduli are Voigt's averages, an upper bound. Neighbours are counted within 0.4 Å of the sum of their covalent radii but not across four-membered rings, and their means are over the atoms other than hydrogen. The mean bond length averages each kind of bond's median, and leaves out bonds to hydrogen. The formation energy is from the elements' crystals and molecules, whose runs had their own cutoff and k-meshes, with no correction. The electrons' responses are plain r²SCAN's. The spectrum is of independent electrons on a finer mesh, with the empty bands raised by HSE06's shift. The index is at 633 nm, from ε∞ in a finite field, with that spectrum's dispersion. A defect's absorption can pull a cell's index below √ε∞.", "check_against_measurements": {"summary": "Against measurements on deposited films, at their measured densities, this method's mean error, and its root-mean-square error in a change, were: Young's modulus 15% high and 31% (9 cases, and 4 with no value); index 31% high and 76% (10 cases, and 7 with no value); dielectric constant κ 4% low and 23% (13 cases, and 1 with no value). Over amorphous materials of all sorts, they were 1% high and 2% for 50 bond lengths, and 1% high and 13% for 53 coordination numbers. The index did no better than predicting no change. No formation energy or thermal conductivity was compared.", "properties": {"Young's modulus": {"bar": "missed, with an error in a change of 31%, against a bar of 22% and 143% for predicting no change", "least_change_taken_as_resolved": "37%"}, "dielectric constant κ": {"bar": "missed, with an error in a change of 23%, against a bar of 15% and 40% for predicting no change", "least_change_taken_as_resolved": "27%"}, "mean bond length": {"bar": "missed, with an error in a change of 2.7% among films, against a bar of 2% and 22% for predicting no change", "least_change_taken_as_resolved": "4%"}, "mean coordination number": {"bar": "missed, with an error in a change of 13% (15% among films), against a bar of 10% and 69% for predicting no change", "least_change_taken_as_resolved": "17%"}}, "failed": {"refractive index": "an error in a change of 76%, against a bar of 3.5% and 18% for predicting no change"}}, "atoms_in_the_cell": {"C": 33, "Si": 67}, "density_g_per_cm3": 2.352, "youngs_modulus_gpa": 144.253, "mean_coordination": 3.92, "mean_bond_length_angstrom": 2.104, "formation_energy_ev_per_atom": 0.313, "pressure_gpa": -6.706, "bulk_modulus_gpa": 72.344, "shear_modulus_gpa": 61.77, "failures": [], "structure_from_the_learned_potential": {"cubic_cell_side_angstrom": 11.716, "positions_angstrom": {"C": [[7.651, 4.308, 9.256], [4.303, 8.397, 2.879], [3.651, 4.676, 3.331], [10.43, 7.993, 2.924], [4.665, 7.168, 1.716], [3.486, 1.109, 3.424], [6.094, 1.932, 10.533], [9.732, 5.048, 2.385], [3.147, 6.631, 10.722], [5.863, 6.776, 10.405], [7.728, 6.497, 7.611], [1.191, 3.285, 3.088], [2.702, 9.154, 0.507], [5.855, 2.323, 7.283], [3.306, 3.133, 5.484], [4.116, 0.267, 0.78], [0.348, 4.213, 6.111], [6.37, 2.021, 2.11], [4.206, 10.958, 9.924], [5.004, 4.346, 0.546], [5.491, 6.626, 5.137], [6.119, 11.148, 3.18], [7.326, 8.312, 3.208], [8.058, 3.811, 0.583], [8.63, 6.166, 4.886], [6.697, 5.099, 2.849], [5.929, 9.479, 0.568], [9.069, 9.879, 0.815], [4.457, 4.217, 9.298], [3.064, 5.507, 6.666], [2.559, 2.37, 7.953], [8.045, 7.042, 0.721], [1.634, 6.572, 1.857]], "Si": [[10.151, 9.679, 3.937], [7.414, 0.366, 2.13], [4.352, 0.964, 10.675], [10.222, 9.272, 11.131], [10.559, 1.417, 1.027], [7.079, 0.849, 7.492], [0.815, 0.762, 5.544], [7.406, 0.611, 10.05], [2.99, 2.903, 3.712], [1.797, 8.601, 8.017], [3.107, 2.882, 9.668], [6.972, 6.574, 3.976], [2.504, 9.486, 2.341], [4.512, 10.101, 6.038], [8.755, 3.667, 10.627], [2.573, 0.349, 1.919], [4.234, 7.994, 4.792], [11.477, 5.357, 10.07], [1.012, 2.252, 1.438], [8.007, 9.194, 4.754], [6.879, 3.289, 3.475], [6.031, 3.205, 9.067], [4.931, 5.294, 2.108], [4.202, 4.889, 5.146], [5.877, 9.388, 2.518], [3.202, 0.255, 5.146], [4.378, 7.495, 9.489], [6.164, 7.612, 0.36], [9.254, 2.601, 4.311], [8.083, 5.38, 1.573], [9.22, 7.03, 10.882], [1.059, 3.38, 10.877], [3.949, 1.912, 6.714], [0.053, 2.897, 4.635], [8.762, 8.298, 1.905], [0.879, 8.845, 11.615], [11.396, 2.308, 9.169], [8.707, 0.7, 5.792], [8.434, 4.4, 5.529], [9.651, 1.519, 10.487], [0.502, 5.814, 5.007], [7.432, 6.276, 9.475], [4.557, 5.29, 10.819], [2.246, 7.117, 6.094], [4.206, 10.253, 11.652], [6.13, 5.975, 6.745], [0.319, 10.481, 7.861], [3.947, 9.754, 8.579], [8.722, 4.789, 7.758], [10.167, 6.225, 3.729], [6.195, 3.583, 5.825], [1.801, 5.193, 3.052], [2.13, 3.851, 6.688], [3.022, 7.277, 0.768], [1.124, 1.105, 7.843], [10.759, 10.956, 5.861], [4.993, 0.76, 2.41], [8.644, 7.432, 6.276], [11.057, 4.317, 7.873], [4.27, 5.636, 8.048], [9.613, 11.211, 2.102], [1.432, 7.134, 10.039], [9.47, 3.361, 1.836], [0.482, 7.976, 2.094], [7.376, 10.664, 0.185], [6.278, 3.028, 0.476], [6.608, 11.037, 5.064]]}}, "structure_relaxed_by_dft": {"cubic_cell_side_angstrom": 11.716, "positions_angstrom": {"C": [[7.642, 4.268, 9.237], [4.367, 8.373, 2.894], [3.649, 4.662, 3.373], [10.467, 8.013, 2.91], [4.697, 7.175, 1.741], [3.48, 1.08, 3.432], [6.067, 1.957, 10.555], [9.748, 5.063, 2.411], [3.197, 6.668, 10.722], [5.899, 6.738, 10.417], [7.72, 6.437, 7.633], [1.173, 3.281, 3.077], [2.735, 9.168, 0.52], [5.803, 2.321, 7.282], [3.166, 3.032, 5.504], [4.109, 0.261, 0.777], [0.312, 4.22, 6.132], [6.371, 2.021, 2.118], [4.244, 10.974, 9.929], [4.948, 4.341, 0.577], [5.96, 7.025, 5.35], [6.122, 11.145, 3.121], [7.393, 8.34, 3.124], [8.058, 3.821, 0.591], [8.641, 6.204, 4.873], [6.688, 5.112, 2.848], [5.952, 9.469, 0.529], [9.104, 9.894, 0.742], [4.423, 4.217, 9.318], [3.049, 5.469, 6.684], [2.506, 2.335, 8.01], [8.099, 7.036, 0.688], [1.687, 6.576, 1.884]], "Si": [[10.223, 9.711, 3.893], [7.419, 0.373, 2.091], [4.33, 0.972, 10.691], [10.317, 9.309, 11.031], [10.559, 1.419, 1.031], [7.13, 0.944, 7.535], [0.79, 0.767, 5.573], [7.364, 0.62, 10.07], [2.947, 2.854, 3.701], [1.832, 8.626, 8.005], [3.078, 2.876, 9.712], [7.051, 6.6, 3.898], [2.523, 9.486, 2.369], [4.528, 10.132, 6.027], [8.593, 3.509, 10.63], [2.554, 0.335, 1.904], [4.386, 8.036, 4.837], [11.598, 5.458, 10.03], [1.008, 2.253, 1.413], [8.062, 9.288, 4.654], [6.876, 3.291, 3.471], [5.978, 3.21, 9.068], [4.919, 5.299, 2.137], [4.017, 4.634, 5.211], [5.908, 9.383, 2.477], [3.181, 0.224, 5.162], [4.437, 7.51, 9.485], [6.196, 7.6, 0.356], [9.241, 2.632, 4.283], [8.092, 5.396, 1.563], [9.291, 7.002, 10.836], [1.038, 3.418, 10.882], [3.877, 1.852, 6.755], [0.055, 2.869, 4.639], [8.817, 8.312, 1.845], [0.914, 8.824, 11.619], [11.362, 2.336, 9.185], [8.65, 0.644, 5.754], [8.44, 4.437, 5.524], [9.657, 1.465, 10.488], [0.535, 5.83, 5.008], [7.45, 6.246, 9.496], [4.568, 5.299, 10.828], [2.315, 7.124, 6.081], [4.24, 10.25, 11.648], [6.106, 5.841, 6.757], [0.149, 10.393, 8.035], [3.976, 9.762, 8.576], [8.741, 4.781, 7.757], [10.199, 6.277, 3.766], [6.144, 3.576, 5.81], [1.799, 5.183, 3.072], [2.061, 3.802, 6.742], [3.065, 7.286, 0.772], [1.052, 1.058, 7.876], [10.791, 10.929, 5.866], [4.982, 0.746, 2.399], [7.919, 7.457, 6.095], [11.042, 4.343, 7.894], [4.243, 5.629, 8.074], [9.627, 11.213, 2.058], [1.502, 7.183, 10.008], [9.504, 3.392, 1.809], [0.519, 7.974, 2.093], [7.391, 10.66, 0.163], [6.227, 3.036, 0.492], [6.596, 11.052, 4.989]]}}, "run_times": ["melt and quenches on learned NEPs in LAMMPS, and an anneal on PET-MAD-S 1.6, 6 runs (100 atoms): 2,141 to 3,274 s each on 4 vCPUs (AMD EPYC, Intel Xeon).", "r²SCAN+rVV10 relaxation in VASP, 6 runs (100 atoms): 414 to 1,191 s each on 16 vCPUs (AMD EPYC, Intel Xeon).", "r²SCAN response to a field in VASP, 2 runs (100 atoms): 1,228 to 1,885 s each on 16 vCPUs (AMD EPYC).", "r²SCAN+rVV10 force constants in VASP, 2 runs (100 atoms): 421 to 854 s each on 16 vCPUs (AMD EPYC).", "r²SCAN+rVV10 elastic constants in VASP, 6 runs (100 atoms): 749 to 1,511 s each on 16 vCPUs (AMD EPYC).", "HSE06 levels in VASP, 4 runs (100 atoms): 91 to 454 s each on 16 vCPUs (AMD EPYC).", "r²SCAN optical spectrum in VASP, 4 runs (100 atoms): 462 to 903 s each on 16 vCPUs (AMD EPYC, Intel Xeon).", "r²SCAN response to a field in VASP, with no result, 2 runs: 62 to 4,190 s each on 16 vCPUs (AMD EPYC)."]}